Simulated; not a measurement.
{"formula": "ScCl3", "space_group": "R-3", "property": "relaxed structure and ground state", "method": {"name": "r²SCAN+D3", "program": "dft", "in_general": "The crystal is relaxed with density functional theory in a plane-wave PAW code, using r²SCAN+D3, with spin. That is r²SCAN, a meta-GGA functional, with the D3(BJ) correction for dispersion forces. DFT starts from a learned potential's guess (PET-MAD or PET-OMat) where that lies near the starting structure, and from the starting structure too where the guess goes far. A few collinear magnetic orders are tried wherever a moment survives, and the relaxation keeps the starting symmetry unless such an order lowers it. All this is at 0 K, for perfectly ordered crystals, without zero-point energy, spin–orbit coupling or a Hubbard U. D3 adds an attraction between pairs of atoms, whose strength goes by their elements and their numbers of neighbours. It is used with Becke–Johnson damping and without its three-body term. D4 has one, but its pair terms differ too, since they depend on charges and have other fitted numbers. In the binding between layers, chains or molecules, that difference outweighed the triples in about half of 38 crystals that we compared. For some elements the pairs' strength can change abruptly with the number of neighbours, which put steps of up to 75 meV per atom in the energies of their measured crystals as we scaled the cells. Such steps turned up with Cr, Mn, Fe, Co, Ni, Ge, Mo, Tc, Ru, Pd, In, Sn, W, Re, Tl and Pb, though seldom with some of them."}, "values": {"volume_Å3_per_atom": 25.73, "density_g_per_cm3": 2.44, "formation_energy_eV_per_atom": -2.497, "band_gap_eV": 4.12, "least_direct_gap_eV": 4.29, "magnetic_order": "none"}, "structure": {"cell": {"a": 6.355, "c": 17.656}, "sites": [["Sc", "6c", 0, 0, 0.1666], ["Cl", "18f", -0.0004, 0.3566, 0.5799]], "relaxed_in": "r²SCAN+D3", "starting_structure": "a measured one from the Crystallography Open Database", "before_relaxation": {"space_group": "R-3", "cell": {"a": 6.378, "c": 17.79}, "sites": [["Sc", "6c", 0, 0, 0.1667], ["Cl", "18f", 0.001, 0.3457, 0.5791]]}}, "measured": ["Measured at 293 K: a = 6.378 Å and c = 17.790 Å (Acta Chemica Scandinavica, 1994; COD 1558410). The relaxed volume is 1.5% smaller. In the measured cell, the relaxed fractional coordinates put every atom within 0.08 Å of its measured place."], "notes_on_the_results": {"notes": ["Relaxed ScCl₃: space group R-3, 8 atoms in the primitive cell, 25.73 Å³ per atom, 2.44 g/cm³", "Neighbours: Sc has 6 Cl at 2.49 Å [ScCl₆ octahedron, angles 85 to 93°]. Cl has 2 Sc at 2.49 Å (95° apart). The shortest Sc–Sc distance is 3.67 Å.", "The strongest bonds, judged by their lengths, form layers, and the shortest contact between those is Cl–Cl at 3.69 Å.", "Formation energy: −2.497 eV per atom, from hcp Sc (space group P6_3/mmc, ferromagnetic in r²SCAN+D3, unlike the real metal; the moments lower it by about 40 meV per atom) and Cl₂ molecules.", "Magnetism: no moments survive from a start with parallel spins.", "Band gap (r²SCAN+D3): 4.12 eV, indirect, from a point near k = (0.02, 0.11, 0) to the zone-boundary point k = (0.5, 0, 0.5). The least direct gap is 4.29 eV, at a point near k = (0.38, −0.04, 0.07). Here k is in the reciprocal axes of the conventional cell."]}, "run_times": {"this_calculation": ["r²SCAN+D3 single point (8 atoms, 50 k-points, spin-polarised): 8 s on 4 vCPUs (AMD EPYC).", "r²SCAN+D3 relaxation (8 atoms, 50 k-points, 7 steps): 13 s on 4 vCPUs (AMD EPYC).", "r²SCAN+D3 relaxation (8 atoms, 6×6×6 k-mesh, 2 steps): 7 s on 16 vCPUs (Intel Xeon).", "r²SCAN+D3 single point with band energies, 4 runs (8 atoms, 4×4×4 k-mesh): from 4 s (bands at 15 k-points) to 10 s (bands at 72 k-points) on 4 vCPUs (AMD EPYC), summing to 29 s.", "s-dftd3, D3 dispersion energies at several volumes (8 atoms): 1 s on 4 vCPUs (AMD EPYC).", "Together these used 5.3 vCPU-minutes."]}}